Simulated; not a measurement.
{"formula": "Y2FeRh2Ir2B4", "space_group": "Fmmm", "property": "relaxed structure and formation energy", "method": {"name": "r²SCAN", "program": "dft", "known_error": "On alloys and other crystals with few anions or none in our tests, it missed measured formation enthalpies by 0.05 eV per atom and volumes by 1.5% on average. Its competing phases and elements may have used any of our builds. Put on one zero, their energies agreed within 0.13 meV per atom in nine of ten, but about one magnetic run in fifty ended in another state."}, "notes": ["A learned potential took the relaxation's first steps, and DFT finished it. No distortion of lower symmetry was looked for, except any that an order of spins or orbitals brings, so the crystal may be unstable against one.", "The values with spin–orbit coupling rest on a further run, with no atom moved. All the others leave it out.", "The hull is built from a list of measured and predicted phases of these elements, in the same method. Most of those were relaxed by a learned potential and then loosely by DFT, which in a few left the potential's cell as it was.", "In our tests the cohesive energies of 22 transition metals missed by 0.4 eV per atom on average, and a compound carries its elements' errors in proportion.", "The states at the Fermi level are averaged over about 0.1 eV.", "Our list of phases has no other structure of this formula, so none was compared.", "r²SCAN puts the magnetic metals Cr, Fe and Co too low in energy beside many of their compounds, so one that has been made can seem unstable, most of all where that element is among its competing phases. In our tests, the formation energies of CoSb, Co₂P, Zr₂Co, HfCo₂, FeGe, FeSi and Cr₃Si lay about 0.1 to 0.2 eV per atom above measured ones, but those of Pt's alloys with Cr or Fe (CrPt₃, FePt, FePt₃ and Fe₃Pt) lay about as far below."], "structure": {"cell": {"a": 5.402, "b": 9.416, "c": 11.299}, "sites": [["Y", "8i", 0, 0, 0.362], ["Fe", "4a", 0, 0, 0], ["Rh", "8e", 0.25, 0.25, 0], ["Ir", "8f", 0.25, 0.25, 0.25], ["B", "16m", 0, 0.1467, 0.1305]], "relaxed_in": "r²SCAN", "before_relaxation": {"source": "a calculated one from the Open Quantum Materials Database", "space_group": "Fmmm", "cell": {"a": 5.433, "b": 9.477, "c": 11.346}, "sites": [["Y", "8i", 0, 0, 0.3612], ["Fe", "4a", 0, 0, 0], ["Rh", "8e", 0.25, 0.25, 0], ["Ir", "8f", 0.25, 0.25, 0.25], ["B", "16m", 0, 0.1458, 0.1311]]}}, "values": {"formation_energy_eV_per_atom": -0.708, "energy_above_hull_meV_per_atom": 46, "cohesive_energy_eV_per_atom": 6.42, "band_gap_eV": 0.0, "states_at_fermi_level_per_eV_per_atom": 0.18, "unenhanced_sommerfeld_coefficient_mJ_per_K2_per_mol_of_atoms": 0.42, "density_g_per_cm3": 10.02, "volume_Å3_per_atom": 13.06, "magnetic_order": "none", "formation_energy_with_spin_orbit_eV_per_atom": -0.702, "band_gap_with_spin_orbit_eV": 0.0, "states_at_fermi_level_with_spin_orbit_per_eV_per_atom": 0.18, "dimensions_of_bonding": 3, "is_polar": false, "nearest_neighbours_Å": {"Fe–B": 2.02, "Ir–B": 2.14, "Rh–B": 2.22, "Y–B": 2.96}, "neighbours": {"Y": "6 B (2 at 2.96 and 4 at 3.04 Å), 4 Ir at 2.99 Å, 1 Y at 3.12 Å, 2 Fe at 3.12 Å and 4 Rh at 3.13 Å [2 more B at 3.33 Å]", "Fe": "4 B at 2.02 Å, 4 Rh at 2.71 Å and 4 Y at 3.12 Å", "Rh": "4 B at 2.22 Å, 2 Rh at 2.70 Å, 2 Fe at 2.71 Å, 2 Ir at 2.82 Å and 4 Y at 3.13 Å", "Ir": "4 B at 2.14 Å, 2 Ir at 2.70 Å, 2 Rh at 2.82 Å and 4 Y at 2.99 Å [IrB₄ tetrahedron, angles 102 to 126°]", "B": "1 Fe at 2.02 Å, 2 Ir at 2.14 Å, 2 Rh at 2.22 Å and 3 Y (1 at 2.96 and 2 at 3.04 Å)"}, "shortest_distances_of_other_pairs_Å": {"Fe–Ir": 3.92}, "lowest_mixture_of_other_formulas": [{"formula": "Y2Rh2Ir3B4", "space_group": "Fmmm", "share_of_atoms": 0.653, "formation_energy_eV_per_atom": -0.846, "structure_is_from": "OQMD"}, {"formula": "YRhB2", "space_group": "Pnma", "share_of_atoms": 0.158, "formation_energy_eV_per_atom": -0.776, "structure_is_from": "our own calculations"}, {"formula": "Fe2B", "space_group": "I4/mcm", "share_of_atoms": 0.136, "formation_energy_eV_per_atom": -0.243, "structure_is_from": "the Materials Project"}, {"formula": "Y6Rh5Ir", "space_group": "Cmmm", "share_of_atoms": 0.044, "formation_energy_eV_per_atom": -0.878, "structure_is_from": "Alexandria"}, {"formula": "YRh3B", "space_group": "Pm-3m", "share_of_atoms": 0.009, "formation_energy_eV_per_atom": -0.828, "structure_is_from": "the Materials Project"}], "energy_above_that_mixture_meV_per_atom": 46}, "notes_on_the_results": {"notes": ["The formation energy is relative to hcp Y (ferromagnetic in r²SCAN, unlike the real metal; the moments lower that metal by about 40 meV per Y atom), ferromagnetic bcc Fe, fcc Rh, fcc Ir and α-rhombohedral B.", "No lower state came from starting with parallel or opposed spins."]}, "run_times": {"relaxation_and_ground_state": ["The learned potential PET-OMat, first guess at the structure, which DFT may not use (11 atoms): 12 s on 4 vCPUs (AMD EPYC).", "r²SCAN single point, 3 runs (11 atoms): from 12 s (256 k-points, spin-polarised, light settings) to 14 s (60 k-points, spin-polarised) on 4 vCPUs (AMD EPYC), summing to 39 s.", "r²SCAN single point, 14 runs: from 9 s (11 atoms, 9×9×9 k-mesh) to 62 s (22 atoms, 180 k-points, spin-polarised, light settings) on 16 vCPUs (AMD EPYC), summing to 5.6 min.", "r²SCAN relaxation, 6 runs: from 11 s (11 atoms, 256 k-points, 6 steps) to 2.3 min (22 atoms, 336 k-points, spin-polarised, 8 steps) on 16 vCPUs (AMD EPYC), summing to 5.4 min.", "r²SCAN single point with band energies (11 atoms, 360 k-points, bands at 264 k-points): 12 s on 16 vCPUs (AMD EPYC).", "r²SCAN single point with density of states (11 atoms, 162 k-points, 1,296-point k-mesh for the density of states): 9 s on 16 vCPUs (AMD EPYC).", "r²SCAN+SOC single point with density of states (11 atoms, 162 k-points, 1,296-point k-mesh for the density of states): 32 s on 16 vCPUs (AMD EPYC).", "Together these used 3.2 vCPU-hours."]}}